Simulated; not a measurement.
{"series": "A free film of non-polar orthorhombic (Pbcn) HfO2 with (100) faces, 6 layers of cations thick, at its crystal's own lattice, with both faces ended alike", "what_changes": "the ending", "about": "These values are gathered from the members' own records, and the series may have further members that aren't given here. A pair of members is compared in the methods that have both. The methods disagree on it if two put it in opposite orders, each by more than any stated margin, and it's otherwise too close to tell if one is within that margin. Signs are counted likewise. A percentage is null where the mean size is within the margin. Agreement between methods doesn't show that they're right.", "quantities": [{"quantity": "the film's gap, in eV", "methods_and_checks": [{"for": ["bare"], "about": "Single points, in VASP unless another code is named, on r²SCAN+rVV10 structures that the learned potential PET-MAD searched, at 0 K with static nuclei. One-shot HSE06 is HSE06's energy and levels on r²SCAN+rVV10's orbitals, without self-consistency. The crystals' ionisation energies in HSE06, one-shot or self-consistent, against 9 from photoemission on oxides and GaN: 7% off on average (our mark is 10%), and 3 are too large in size; the changes between them are 71% off (mark 50%), and 24 of 27 go the right way. This missed our marks. A search with twice the effort, from another seed, found a lower form, by over 0.02 J/m², in 0 of 40 bare films that keep their phase. The largest gain was 0.00 J/m², or 0% of their mean surface energy. The records give the forms so found, but a film with no such start may have missed as much. One-shot gaps are wider than self-consistent ones by 10% in TiO2, 32% in CeO2, and within 5% of them in our other compounds that had both."}, {"for": ["1 × (H2O taken up) on each face", "2 × (H2O taken up) on each face", "1 × (HF taken up) on each face", "1 × (O replaced by NH) on each face"], "about": "Single points, in VASP unless another code is named, on r²SCAN+rVV10 structures that the learned potential PET-MAD searched, at 0 K with static nuclei. One-shot HSE06 is HSE06's energy and levels on r²SCAN+rVV10's orbitals, without self-consistency. The crystals' ionisation energies in HSE06, one-shot or self-consistent, against 9 from photoemission on oxides and GaN: 7% off on average (our mark is 10%), and 3 are too large in size; the changes between them are 71% off (mark 50%), and 24 of 27 go the right way. This missed our marks. A search with twice the effort, from another seed, found a lower form, by over 0.02 J/m², in 3 of 34 films with an ending or moved ions that keep their phase. The largest gain was 0.09 J/m², or 8% of their mean surface energy. The records give the forms so found, but a film with no such start may have missed as much. With hydrogen on the faces, the levels depend on which of several nearly tied arrangements is lowest. In 33 of our first 94 watered films with several forms, those within 0.1 eV of each other differed by over 0.5 eV in the vacuum's step, and by up to 1.9 eV, or 30% of an ionisation energy. One-shot gaps are wider than self-consistent ones by 10% in TiO2, 32% in CeO2, and within 5% of them in our other compounds that had both."}, {"for": ["1 × (O replaced by 2 F) on each face"], "about": "Single points, in VASP unless another code is named, on r²SCAN+rVV10 structures that the learned potential PET-MAD searched, at 0 K with static nuclei. One-shot HSE06 is HSE06's energy and levels on r²SCAN+rVV10's orbitals, without self-consistency. The crystals' ionisation energies in HSE06, one-shot or self-consistent, against 9 from photoemission on oxides and GaN: 7% off on average (our mark is 10%), and 3 are too large in size; the changes between them are 71% off (mark 50%), and 24 of 27 go the right way. This missed our marks. A search with twice the effort, from another seed, found a lower form, by over 0.02 J/m², in 3 of 34 films with an ending or moved ions that keep their phase. The largest gain was 0.09 J/m², or 8% of their mean surface energy. The records give the forms so found, but a film with no such start may have missed as much. One-shot gaps are wider than self-consistent ones by 10% in TiO2, 32% in CeO2, and within 5% of them in our other compounds that had both."}], "members": [{"member": "bare", "note": "A film that we count as having left this phase is 0.37 J/m² lower in r²SCAN+rVV10. Any faces with which it leaves its phase are passed over, so its faces needn't be those that it has at other thicknesses.", "r²SCAN+rVV10": 4.53, "one-shot HSE06": 5.62, "HSE06": 5.54}, {"member": "1 × (H2O taken up) on each face", "note": "It was cut through a plane of cations, which left at least one face grooved or stepped, with its outer plane only partly filled. Its layers here are equal groups of cations in order of their heights as cut, and one may span two planes. It lies on another cut of the crystal than the one that breaks the fewest bonds, on which it ended higher or left its phase. Like films may lie on either cut, and a difference between them can be mainly due to that. The bare film that its change counts from lies on another cut of the crystal, so that change includes rearranging the film from one cut to the other. The bare film that its change counts from is only metastable, 0.37 J/m² over one that has left the phase, in r²SCAN+rVV10.", "r²SCAN+rVV10": 5.37, "one-shot HSE06": 6.61, "HSE06": 6.49}, {"member": "2 × (H2O taken up) on each face", "note": "The bare film that its change counts from is only metastable, 0.37 J/m² over one that has left the phase, in r²SCAN+rVV10.", "r²SCAN+rVV10": 5.53, "one-shot HSE06": 6.77, "HSE06": 6.66}, {"member": "1 × (HF taken up) on each face", "note": "It was cut through a plane of cations, which left at least one face grooved or stepped, with its outer plane only partly filled. Its layers here are equal groups of cations in order of their heights as cut, and one may span two planes. It lies on another cut of the crystal than the one that breaks the fewest bonds, on which it ended higher or left its phase. Like films may lie on either cut, and a difference between them can be mainly due to that. The bare film that its change counts from lies on another cut of the crystal, so that change includes rearranging the film from one cut to the other. The bare film that its change counts from is only metastable, 0.37 J/m² over one that has left the phase, in r²SCAN+rVV10.", "r²SCAN+rVV10": 5.38, "one-shot HSE06": 6.62, "HSE06": 6.5}, {"member": "1 × (O replaced by 2 F) on each face", "note": "It was cut through a plane of cations, which left at least one face grooved or stepped, with its outer plane only partly filled. Its layers here are equal groups of cations in order of their heights as cut, and one may span two planes. It lies on another cut of the crystal than the one that breaks the fewest bonds, on which it ended higher or left its phase. Like films may lie on either cut, and a difference between them can be mainly due to that. The bare film that its change counts from lies on another cut of the crystal, so that change includes rearranging the film from one cut to the other. The bare film that its change counts from is only metastable, 0.37 J/m² over one that has left the phase, in r²SCAN+rVV10.", "r²SCAN+rVV10": 5.31, "one-shot HSE06": 6.55, "HSE06": 6.44}, {"member": "1 × (O replaced by NH) on each face", "note": "A film that we count as having left this phase is 0.13 J/m² lower in r²SCAN+rVV10. Any faces with which it leaves its phase are passed over, so its faces needn't be those that it has at other thicknesses. The bare film that its change counts from is only metastable, 0.37 J/m² over one that has left the phase, in r²SCAN+rVV10.", "r²SCAN+rVV10": 4.21, "one-shot HSE06": 5.27, "HSE06": 5.18}], "agreement": {"margin": 0.05, "all methods": {"on_each_member's_sign": {"agree": 6, "disagree": 0}, "on_each_pair's_order": {"agree": 13, "disagree": 0, "too_close_to_tell": 2}}, "one-shot HSE06 against r²SCAN+rVV10": {"on_each_member's_sign": {"agree": 6, "disagree": 0}, "on_each_pair's_order": {"agree": 14, "disagree": 0, "too_close_to_tell": 1}, "mean_difference": 1.18, "mean_absolute_difference_as_percent_of_the_mean_size": 23.4, "mean_absolute_difference_in_changes_between_members_as_percent_of_their_mean_size": 14.7}, "HSE06 against r²SCAN+rVV10": {"on_each_member's_sign": {"agree": 6, "disagree": 0}, "on_each_pair's_order": {"agree": 13, "disagree": 0, "too_close_to_tell": 2}, "mean_difference": 1.08, "mean_absolute_difference_as_percent_of_the_mean_size": 21.4, "mean_absolute_difference_in_changes_between_members_as_percent_of_their_mean_size": 12.6}}}, {"quantity": "the crystal's ionisation energy through the film's faces, as their mean, in eV", "methods_and_checks": [{"for": ["bare"], "about": "Single points, in VASP unless another code is named, on r²SCAN+rVV10 structures that the learned potential PET-MAD searched, at 0 K with static nuclei. One-shot HSE06 is HSE06's energy and levels on r²SCAN+rVV10's orbitals, without self-consistency. The crystals' ionisation energies in HSE06, one-shot or self-consistent, against 9 from photoemission on oxides and GaN: 7% off on average (our mark is 10%), and 3 are too large in size; the changes between them are 71% off (mark 50%), and 24 of 27 go the right way. This missed our marks. A search with twice the effort, from another seed, found a lower form, by over 0.02 J/m², in 0 of 40 bare films that keep their phase. The largest gain was 0.00 J/m², or 0% of their mean surface energy. The records give the forms so found, but a film with no such start may have missed as much. One-shot gaps are wider than self-consistent ones by 10% in TiO2, 32% in CeO2, and within 5% of them in our other compounds that had both."}, {"for": ["1 × (H2O taken up) on each face", "2 × (H2O taken up) on each face", "1 × (HF taken up) on each face", "1 × (O replaced by NH) on each face"], "about": "Single points, in VASP unless another code is named, on r²SCAN+rVV10 structures that the learned potential PET-MAD searched, at 0 K with static nuclei. One-shot HSE06 is HSE06's energy and levels on r²SCAN+rVV10's orbitals, without self-consistency. The crystals' ionisation energies in HSE06, one-shot or self-consistent, against 9 from photoemission on oxides and GaN: 7% off on average (our mark is 10%), and 3 are too large in size; the changes between them are 71% off (mark 50%), and 24 of 27 go the right way. This missed our marks. A search with twice the effort, from another seed, found a lower form, by over 0.02 J/m², in 3 of 34 films with an ending or moved ions that keep their phase. The largest gain was 0.09 J/m², or 8% of their mean surface energy. The records give the forms so found, but a film with no such start may have missed as much. With hydrogen on the faces, the levels depend on which of several nearly tied arrangements is lowest. In 33 of our first 94 watered films with several forms, those within 0.1 eV of each other differed by over 0.5 eV in the vacuum's step, and by up to 1.9 eV, or 30% of an ionisation energy. One-shot gaps are wider than self-consistent ones by 10% in TiO2, 32% in CeO2, and within 5% of them in our other compounds that had both."}, {"for": ["1 × (O replaced by 2 F) on each face"], "about": "Single points, in VASP unless another code is named, on r²SCAN+rVV10 structures that the learned potential PET-MAD searched, at 0 K with static nuclei. One-shot HSE06 is HSE06's energy and levels on r²SCAN+rVV10's orbitals, without self-consistency. The crystals' ionisation energies in HSE06, one-shot or self-consistent, against 9 from photoemission on oxides and GaN: 7% off on average (our mark is 10%), and 3 are too large in size; the changes between them are 71% off (mark 50%), and 24 of 27 go the right way. This missed our marks. A search with twice the effort, from another seed, found a lower form, by over 0.02 J/m², in 3 of 34 films with an ending or moved ions that keep their phase. The largest gain was 0.09 J/m², or 8% of their mean surface energy. The records give the forms so found, but a film with no such start may have missed as much. One-shot gaps are wider than self-consistent ones by 10% in TiO2, 32% in CeO2, and within 5% of them in our other compounds that had both."}], "members": [{"member": "bare", "note": "A film that we count as having left this phase is 0.37 J/m² lower in r²SCAN+rVV10. Any faces with which it leaves its phase are passed over, so its faces needn't be those that it has at other thicknesses.", "r²SCAN+rVV10": 8.13, "one-shot HSE06": 8.87, "HSE06": 8.87}, {"member": "1 × (H2O taken up) on each face", "note": "It was cut through a plane of cations, which left at least one face grooved or stepped, with its outer plane only partly filled. Its layers here are equal groups of cations in order of their heights as cut, and one may span two planes. It lies on another cut of the crystal than the one that breaks the fewest bonds, on which it ended higher or left its phase. Like films may lie on either cut, and a difference between them can be mainly due to that. The bare film that its change counts from lies on another cut of the crystal, so that change includes rearranging the film from one cut to the other. The bare film that its change counts from is only metastable, 0.37 J/m² over one that has left the phase, in r²SCAN+rVV10.", "r²SCAN+rVV10": 6.75, "one-shot HSE06": 7.49, "HSE06": 7.53}, {"member": "2 × (H2O taken up) on each face", "note": "The bare film that its change counts from is only metastable, 0.37 J/m² over one that has left the phase, in r²SCAN+rVV10.", "r²SCAN+rVV10": 7.56, "one-shot HSE06": 8.3, "HSE06": 8.33}, {"member": "1 × (HF taken up) on each face", "note": "It was cut through a plane of cations, which left at least one face grooved or stepped, with its outer plane only partly filled. Its layers here are equal groups of cations in order of their heights as cut, and one may span two planes. It lies on another cut of the crystal than the one that breaks the fewest bonds, on which it ended higher or left its phase. Like films may lie on either cut, and a difference between them can be mainly due to that. The bare film that its change counts from lies on another cut of the crystal, so that change includes rearranging the film from one cut to the other. The bare film that its change counts from is only metastable, 0.37 J/m² over one that has left the phase, in r²SCAN+rVV10.", "r²SCAN+rVV10": 8.7, "one-shot HSE06": 9.44, "HSE06": 9.5}, {"member": "1 × (O replaced by 2 F) on each face", "note": "It was cut through a plane of cations, which left at least one face grooved or stepped, with its outer plane only partly filled. Its layers here are equal groups of cations in order of their heights as cut, and one may span two planes. It lies on another cut of the crystal than the one that breaks the fewest bonds, on which it ended higher or left its phase. Like films may lie on either cut, and a difference between them can be mainly due to that. The bare film that its change counts from lies on another cut of the crystal, so that change includes rearranging the film from one cut to the other. The bare film that its change counts from is only metastable, 0.37 J/m² over one that has left the phase, in r²SCAN+rVV10.", "r²SCAN+rVV10": 8.87, "one-shot HSE06": 9.6, "HSE06": 9.68}, {"member": "1 × (O replaced by NH) on each face", "note": "A film that we count as having left this phase is 0.13 J/m² lower in r²SCAN+rVV10. Any faces with which it leaves its phase are passed over, so its faces needn't be those that it has at other thicknesses. The bare film that its change counts from is only metastable, 0.37 J/m² over one that has left the phase, in r²SCAN+rVV10.", "r²SCAN+rVV10": 6.92, "one-shot HSE06": 7.66, "HSE06": 7.67}], "agreement": {"margin": 0.05, "all methods": {"on_each_member's_sign": {"agree": 6, "disagree": 0}, "on_each_pair's_order": {"agree": 15, "disagree": 0}}, "one-shot HSE06 against r²SCAN+rVV10": {"on_each_member's_sign": {"agree": 6, "disagree": 0}, "on_each_pair's_order": {"agree": 15, "disagree": 0}, "mean_difference": 0.738, "mean_absolute_difference_as_percent_of_the_mean_size": 9.4, "mean_absolute_difference_in_changes_between_members_as_percent_of_their_mean_size": 0.3}, "HSE06 against r²SCAN+rVV10": {"on_each_member's_sign": {"agree": 6, "disagree": 0}, "on_each_pair's_order": {"agree": 15, "disagree": 0}, "mean_difference": 0.775, "mean_absolute_difference_as_percent_of_the_mean_size": 9.9, "mean_absolute_difference_in_changes_between_members_as_percent_of_their_mean_size": 3.1}}}, {"quantity": "the mean surface stress, in N/m", "methods_and_checks": [{"for": ["bare"], "about": "Single points, in VASP unless another code is named, on r²SCAN+rVV10 structures that the learned potential PET-MAD searched, at 0 K with static nuclei. One-shot HSE06 is HSE06's energy and levels on r²SCAN+rVV10's orbitals, without self-consistency. It hasn't been checked against measurements. A search with twice the effort, from another seed, found a lower form, by over 0.02 J/m², in 0 of 40 bare films that keep their phase. The largest gain was 0.00 J/m², or 0% of their mean surface energy. The records give the forms so found, but a film with no such start may have missed as much."}, {"for": ["1 × (H2O taken up) on each face", "2 × (H2O taken up) on each face", "1 × (HF taken up) on each face", "1 × (O replaced by 2 F) on each face", "1 × (O replaced by NH) on each face"], "about": "Single points, in VASP unless another code is named, on r²SCAN+rVV10 structures that the learned potential PET-MAD searched, at 0 K with static nuclei. One-shot HSE06 is HSE06's energy and levels on r²SCAN+rVV10's orbitals, without self-consistency. It hasn't been checked against measurements. A search with twice the effort, from another seed, found a lower form, by over 0.02 J/m², in 3 of 34 films with an ending or moved ions that keep their phase. The largest gain was 0.09 J/m², or 8% of their mean surface energy. The records give the forms so found, but a film with no such start may have missed as much."}], "members": [{"member": "bare", "note": "A film that we count as having left this phase is 0.37 J/m² lower in r²SCAN+rVV10. Any faces with which it leaves its phase are passed over, so its faces needn't be those that it has at other thicknesses.", "r²SCAN+rVV10": -2.36}, {"member": "1 × (H2O taken up) on each face", "note": "It was cut through a plane of cations, which left at least one face grooved or stepped, with its outer plane only partly filled. Its layers here are equal groups of cations in order of their heights as cut, and one may span two planes. It lies on another cut of the crystal than the one that breaks the fewest bonds, on which it ended higher or left its phase. Like films may lie on either cut, and a difference between them can be mainly due to that. The bare film that its change counts from lies on another cut of the crystal, so that change includes rearranging the film from one cut to the other. The bare film that its change counts from is only metastable, 0.37 J/m² over one that has left the phase, in r²SCAN+rVV10.", "r²SCAN+rVV10": -0.35}, {"member": "2 × (H2O taken up) on each face", "note": "The bare film that its change counts from is only metastable, 0.37 J/m² over one that has left the phase, in r²SCAN+rVV10.", "r²SCAN+rVV10": -0.97}, {"member": "1 × (HF taken up) on each face", "note": "It was cut through a plane of cations, which left at least one face grooved or stepped, with its outer plane only partly filled. Its layers here are equal groups of cations in order of their heights as cut, and one may span two planes. It lies on another cut of the crystal than the one that breaks the fewest bonds, on which it ended higher or left its phase. Like films may lie on either cut, and a difference between them can be mainly due to that. The bare film that its change counts from lies on another cut of the crystal, so that change includes rearranging the film from one cut to the other. The bare film that its change counts from is only metastable, 0.37 J/m² over one that has left the phase, in r²SCAN+rVV10.", "r²SCAN+rVV10": -0.26}, {"member": "1 × (O replaced by 2 F) on each face", "note": "It was cut through a plane of cations, which left at least one face grooved or stepped, with its outer plane only partly filled. Its layers here are equal groups of cations in order of their heights as cut, and one may span two planes. It lies on another cut of the crystal than the one that breaks the fewest bonds, on which it ended higher or left its phase. Like films may lie on either cut, and a difference between them can be mainly due to that. The bare film that its change counts from lies on another cut of the crystal, so that change includes rearranging the film from one cut to the other. The bare film that its change counts from is only metastable, 0.37 J/m² over one that has left the phase, in r²SCAN+rVV10.", "r²SCAN+rVV10": -1.64}, {"member": "1 × (O replaced by NH) on each face", "note": "A film that we count as having left this phase is 0.13 J/m² lower in r²SCAN+rVV10. Any faces with which it leaves its phase are passed over, so its faces needn't be those that it has at other thicknesses. The bare film that its change counts from is only metastable, 0.37 J/m² over one that has left the phase, in r²SCAN+rVV10.", "r²SCAN+rVV10": 3.5}]}, {"quantity": "the mean surface energy of its two faces, against free H2O at 0 K, in J/m²", "methods_and_checks": ["Single points, in VASP unless another code is named, on r²SCAN+rVV10 structures that the learned potential PET-MAD searched, at 0 K with static nuclei. One-shot HSE06 is HSE06's energy and levels on r²SCAN+rVV10's orbitals, without self-consistency. r²SCAN+rVV10's adsorption energies of water, with no vibrations, against 10 heats measured on oxides' powders: 39% off on average (our mark is 25%), and 10 are too large in size; the changes between them are 59% off (mark 50%), and 26 of 33 go the right way. This missed our marks. r²SCAN+rVV10's adsorption energies of water and ammonia, with no vibrations, against 6 from thermal desorption off single faces of TiO2 and MgO: 24% off on average (our mark is 25%), and 5 are too large in size; the changes between them are 40% off (mark 50%), and 6 of 6 go the right way. This met our marks. r²SCAN+rVV10's surface energies with water, against 7 measured on powders: 62% off on average (our mark is 25%), and 0 are too large in size; the changes between them are 92% off (mark 50%), and 13 of 17 go the right way. This missed our marks. A search with twice the effort, from another seed, found a lower form, by over 0.02 J/m², in 3 of 34 films with an ending or moved ions that keep their phase. The largest gain was 0.09 J/m², or 8% of their mean surface energy. The records give the forms so found, but a film with no such start may have missed as much."], "members": [{"member": "1 × (H2O taken up) on each face", "note": "It was cut through a plane of cations, which left at least one face grooved or stepped, with its outer plane only partly filled. Its layers here are equal groups of cations in order of their heights as cut, and one may span two planes. It lies on another cut of the crystal than the one that breaks the fewest bonds, on which it ended higher or left its phase. Like films may lie on either cut, and a difference between them can be mainly due to that. The bare film that its change counts from lies on another cut of the crystal, so that change includes rearranging the film from one cut to the other. The bare film that its change counts from is only metastable, 0.37 J/m² over one that has left the phase, in r²SCAN+rVV10.", "r²SCAN+rVV10": 0.959, "r²SCAN": 0.784, "PBEsol": 0.66, "LDA": 0.702, "one-shot HSE06": 0.688, "HSE06": 0.683}, {"member": "2 × (H2O taken up) on each face", "note": "The bare film that its change counts from is only metastable, 0.37 J/m² over one that has left the phase, in r²SCAN+rVV10.", "r²SCAN+rVV10": -0.027, "r²SCAN": -0.08, "PBEsol": -0.123, "LDA": -0.377, "one-shot HSE06": -0.004, "HSE06": -0.01}], "agreement": {"margin": 0.02, "all methods": {"on_each_member's_sign": {"agree": 1, "disagree": 0, "too_close_to_tell": 1}, "on_each_pair's_order": {"agree": 1, "disagree": 0}}, "r²SCAN against r²SCAN+rVV10": {"on_each_member's_sign": {"agree": 2, "disagree": 0}, "on_each_pair's_order": {"agree": 1, "disagree": 0}, "mean_difference": -0.114, "mean_absolute_difference_as_percent_of_the_mean_size": 23.1, "mean_absolute_difference_in_changes_between_members_as_percent_of_their_mean_size": 12.4}, "PBEsol against r²SCAN+rVV10": {"on_each_member's_sign": {"agree": 2, "disagree": 0}, "on_each_pair's_order": {"agree": 1, "disagree": 0}, "mean_difference": -0.197, "mean_absolute_difference_as_percent_of_the_mean_size": 40.1, "mean_absolute_difference_in_changes_between_members_as_percent_of_their_mean_size": 20.6}, "LDA against r²SCAN+rVV10": {"on_each_member's_sign": {"agree": 2, "disagree": 0}, "on_each_pair's_order": {"agree": 1, "disagree": 0}, "mean_difference": -0.303, "mean_absolute_difference_as_percent_of_the_mean_size": 61.6, "mean_absolute_difference_in_changes_between_members_as_percent_of_their_mean_size": 9.4}, "one-shot HSE06 against r²SCAN+rVV10": {"on_each_member's_sign": {"agree": 1, "disagree": 0, "too_close_to_tell": 1}, "on_each_pair's_order": {"agree": 1, "disagree": 0}, "mean_difference": -0.124, "mean_absolute_difference_as_percent_of_the_mean_size": 29.8, "mean_absolute_difference_in_changes_between_members_as_percent_of_their_mean_size": 29.8}, "HSE06 against r²SCAN+rVV10": {"on_each_member's_sign": {"agree": 1, "disagree": 0, "too_close_to_tell": 1}, "on_each_pair's_order": {"agree": 1, "disagree": 0}, "mean_difference": -0.129, "mean_absolute_difference_as_percent_of_the_mean_size": 29.7, "mean_absolute_difference_in_changes_between_members_as_percent_of_their_mean_size": 29.7}}}, {"quantity": "the film's energy over the compound's usual crystal, against free H2O at 0 K, in meV per cation", "methods_and_checks": ["Single points, in VASP unless another code is named, on r²SCAN+rVV10 structures that the learned potential PET-MAD searched, at 0 K with static nuclei. One-shot HSE06 is HSE06's energy and levels on r²SCAN+rVV10's orbitals, without self-consistency. r²SCAN+rVV10's adsorption energies of water, with no vibrations, against 10 heats measured on oxides' powders: 39% off on average (our mark is 25%), and 10 are too large in size; the changes between them are 59% off (mark 50%), and 26 of 33 go the right way. This missed our marks. r²SCAN+rVV10's adsorption energies of water and ammonia, with no vibrations, against 6 from thermal desorption off single faces of TiO2 and MgO: 24% off on average (our mark is 25%), and 5 are too large in size; the changes between them are 40% off (mark 50%), and 6 of 6 go the right way. This met our marks. r²SCAN+rVV10's surface energies with water, against 7 measured on powders: 62% off on average (our mark is 25%), and 0 are too large in size; the changes between them are 92% off (mark 50%), and 13 of 17 go the right way. This missed our marks. A search with twice the effort, from another seed, found a lower form, by over 0.02 J/m², in 3 of 34 films with an ending or moved ions that keep their phase. The largest gain was 0.09 J/m², or 8% of their mean surface energy. The records give the forms so found, but a film with no such start may have missed as much."], "members": [{"member": "1 × (H2O taken up) on each face", "note": "It was cut through a plane of cations, which left at least one face grooved or stepped, with its outer plane only partly filled. Its layers here are equal groups of cations in order of their heights as cut, and one may span two planes. It lies on another cut of the crystal than the one that breaks the fewest bonds, on which it ended higher or left its phase. Like films may lie on either cut, and a difference between them can be mainly due to that. The bare film that its change counts from lies on another cut of the crystal, so that change includes rearranging the film from one cut to the other. The bare film that its change counts from is only metastable, 0.37 J/m² over one that has left the phase, in r²SCAN+rVV10.", "r²SCAN+rVV10": 416.6, "r²SCAN": 334.9, "PBEsol": 337.0, "LDA": 401.8, "one-shot HSE06": 277.9, "HSE06": 276.5}, {"member": "2 × (H2O taken up) on each face", "note": "The bare film that its change counts from is only metastable, 0.37 J/m² over one that has left the phase, in r²SCAN+rVV10.", "r²SCAN+rVV10": 112.0, "r²SCAN": 68.0, "PBEsol": 95.3, "LDA": 68.2, "one-shot HSE06": 64.3, "HSE06": 62.5}], "agreement": {"margin": 3.0, "all methods": {"on_each_member's_sign": {"agree": 2, "disagree": 0}, "on_each_pair's_order": {"agree": 1, "disagree": 0}}, "r²SCAN against r²SCAN+rVV10": {"on_each_member's_sign": {"agree": 2, "disagree": 0}, "on_each_pair's_order": {"agree": 1, "disagree": 0}, "mean_difference": -62.9, "mean_absolute_difference_as_percent_of_the_mean_size": 23.8, "mean_absolute_difference_in_changes_between_members_as_percent_of_their_mean_size": 12.4}, "PBEsol against r²SCAN+rVV10": {"on_each_member's_sign": {"agree": 2, "disagree": 0}, "on_each_pair's_order": {"agree": 1, "disagree": 0}, "mean_difference": -48.2, "mean_absolute_difference_as_percent_of_the_mean_size": 18.2, "mean_absolute_difference_in_changes_between_members_as_percent_of_their_mean_size": 20.7}, "LDA against r²SCAN+rVV10": {"on_each_member's_sign": {"agree": 2, "disagree": 0}, "on_each_pair's_order": {"agree": 1, "disagree": 0}, "mean_difference": -29.3, "mean_absolute_difference_as_percent_of_the_mean_size": 11.1, "mean_absolute_difference_in_changes_between_members_as_percent_of_their_mean_size": 9.5}, "one-shot HSE06 against r²SCAN+rVV10": {"on_each_member's_sign": {"agree": 2, "disagree": 0}, "on_each_pair's_order": {"agree": 1, "disagree": 0}, "mean_difference": -93.2, "mean_absolute_difference_as_percent_of_the_mean_size": 35.3, "mean_absolute_difference_in_changes_between_members_as_percent_of_their_mean_size": 29.9}, "HSE06 against r²SCAN+rVV10": {"on_each_member's_sign": {"agree": 2, "disagree": 0}, "on_each_pair's_order": {"agree": 1, "disagree": 0}, "mean_difference": -94.8, "mean_absolute_difference_as_percent_of_the_mean_size": 35.9, "mean_absolute_difference_in_changes_between_members_as_percent_of_their_mean_size": 29.7}}}, {"quantity": "the energy of the change from the bare film, against free H2O at 0 K, in eV for each (H2O taken up)", "methods_and_checks": ["Single points, in VASP unless another code is named, on r²SCAN+rVV10 structures that the learned potential PET-MAD searched, at 0 K with static nuclei. One-shot HSE06 is HSE06's energy and levels on r²SCAN+rVV10's orbitals, without self-consistency. r²SCAN+rVV10's adsorption energies of water, with no vibrations, against 10 heats measured on oxides' powders: 39% off on average (our mark is 25%), and 10 are too large in size; the changes between them are 59% off (mark 50%), and 26 of 33 go the right way. This missed our marks. r²SCAN+rVV10's adsorption energies of water and ammonia, with no vibrations, against 6 from thermal desorption off single faces of TiO2 and MgO: 24% off on average (our mark is 25%), and 5 are too large in size; the changes between them are 40% off (mark 50%), and 6 of 6 go the right way. This met our marks. r²SCAN+rVV10's surface energies with water, against 7 measured on powders: 62% off on average (our mark is 25%), and 0 are too large in size; the changes between them are 92% off (mark 50%), and 13 of 17 go the right way. This missed our marks. A search with twice the effort, from another seed, found a lower form, by over 0.02 J/m², in 3 of 34 films with an ending or moved ions that keep their phase. The largest gain was 0.09 J/m², or 8% of their mean surface energy. The records give the forms so found, but a film with no such start may have missed as much."], "members": [{"member": "1 × (H2O taken up) on each face", "note": "It was cut through a plane of cations, which left at least one face grooved or stepped, with its outer plane only partly filled. Its layers here are equal groups of cations in order of their heights as cut, and one may span two planes. It lies on another cut of the crystal than the one that breaks the fewest bonds, on which it ended higher or left its phase. Like films may lie on either cut, and a difference between them can be mainly due to that. The bare film that its change counts from lies on another cut of the crystal, so that change includes rearranging the film from one cut to the other. The bare film that its change counts from is only metastable, 0.37 J/m² over one that has left the phase, in r²SCAN+rVV10.", "r²SCAN+rVV10": -2.574, "r²SCAN": -2.47, "PBEsol": -2.357, "LDA": -2.64, "one-shot HSE06": -2.338, "HSE06": -2.332}, {"member": "2 × (H2O taken up) on each face", "note": "The bare film that its change counts from is only metastable, 0.37 J/m² over one that has left the phase, in r²SCAN+rVV10.", "r²SCAN+rVV10": -2.201, "r²SCAN": -2.036, "PBEsol": -1.904, "LDA": -2.32, "one-shot HSE06": -1.81, "HSE06": -1.808}], "agreement": {"margin": 0.03, "all methods": {"on_each_member's_sign": {"agree": 2, "disagree": 0}, "on_each_pair's_order": {"agree": 1, "disagree": 0}}, "r²SCAN against r²SCAN+rVV10": {"on_each_member's_sign": {"agree": 2, "disagree": 0}, "on_each_pair's_order": {"agree": 1, "disagree": 0}, "mean_difference": 0.134, "mean_absolute_difference_as_percent_of_the_mean_size": 5.6, "mean_absolute_difference_in_changes_between_members_as_percent_of_their_mean_size": 16.4}, "PBEsol against r²SCAN+rVV10": {"on_each_member's_sign": {"agree": 2, "disagree": 0}, "on_each_pair's_order": {"agree": 1, "disagree": 0}, "mean_difference": 0.257, "mean_absolute_difference_as_percent_of_the_mean_size": 10.8, "mean_absolute_difference_in_changes_between_members_as_percent_of_their_mean_size": 21.4}, "LDA against r²SCAN+rVV10": {"on_each_member's_sign": {"agree": 2, "disagree": 0}, "on_each_pair's_order": {"agree": 1, "disagree": 0}, "mean_difference": -0.0925, "mean_absolute_difference_as_percent_of_the_mean_size": 3.9, "mean_absolute_difference_in_changes_between_members_as_percent_of_their_mean_size": 14.2}, "one-shot HSE06 against r²SCAN+rVV10": {"on_each_member's_sign": {"agree": 2, "disagree": 0}, "on_each_pair's_order": {"agree": 1, "disagree": 0}, "mean_difference": 0.313, "mean_absolute_difference_as_percent_of_the_mean_size": 13.1, "mean_absolute_difference_in_changes_between_members_as_percent_of_their_mean_size": 41.6}, "HSE06 against r²SCAN+rVV10": {"on_each_member's_sign": {"agree": 2, "disagree": 0}, "on_each_pair's_order": {"agree": 1, "disagree": 0}, "mean_difference": 0.318, "mean_absolute_difference_as_percent_of_the_mean_size": 13.3, "mean_absolute_difference_in_changes_between_members_as_percent_of_their_mean_size": 40.5}}}]}